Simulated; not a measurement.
{"formula": "W11MoO36", "space_group": "Pmmm", "property": "relaxed structure and formation energy", "method": {"name": "r²SCAN", "program": "our DFT code", "known_error": "On oxides and halides in our tests, it missed measured formation enthalpies by 0.07 eV per atom and volumes by 1% on average. Its competing phases and elements may have used any of our builds. Put on one zero, their energies agreed within 0.13 meV per atom in nine of ten, but about one magnetic run in fifty ended in another state."}, "notes": ["A learned potential took the relaxation's first steps, and DFT finished it. No distortion of lower symmetry was looked for, except any that an order of spins or orbitals brings, so the crystal may be unstable against one.", "The values with spin–orbit coupling rest on a further run, with no atom moved. All the others leave it out. In our tests on six compounds, our DFT code and VASP differed by 0.01 eV per atom on average in the coupling's effect on the formation energy.", "The hull is built from a list of measured and predicted phases of these elements, in the same method. Most of those were relaxed by a learned potential and then loosely by DFT, which in a few left the potential's cell as it was.", "In our tests the cohesive energies of 22 transition metals missed by 0.4 eV per atom on average, and a compound carries its elements' errors in proportion.", "A label such as W1 counts that element's sites, in the structure's order.", "The formation energy is relative to bcc W, bcc Mo and O₂ molecules.", "Our list of phases has no other structure of this formula, so none was compared.", "The relaxed crystal is itself among the listed phases, one from the Materials Project."], "caution": "Some of these results are doubtful; see the notes after them.", "values": {"formation_energy_eV_per_atom": -2.24, "energy_above_hull_meV_per_atom": 53, "cohesive_energy_eV_per_atom": 6.31, "band_gap_eV": 0.84, "density_g_per_cm3": 6.24, "volume_Å3_per_atom": 14.93, "magnetic_order": "none", "formation_energy_with_spin_orbit_eV_per_atom": -2.227, "band_gap_with_spin_orbit_eV": 0.79, "dimensions_of_bonding": 3, "is_polar": false, "nearest_neighbours_Å": {"Mo–O": 1.9, "W–O": 1.9}, "neighbours": {"W1, W2, W3 and W4": "6 O at 1.90 Å [WO₆ octahedron]", "Mo": "6 O at 1.90 Å [MoO₆ octahedron]", "O1, O7, O12 and O13": "2 W at 1.90 Å (180° apart)", "O2": "2 Mo at 1.90 Å (180° apart)", "O3, O4, O5, O6, O9, O10 and O11": "2 W at 1.90 Å (152° apart)", "O8": "1 Mo at 1.90 Å and 1 W at 1.90 Å (Mo–O–W 152°)"}, "shortest_distances_of_other_pairs_Å": {"W–Mo": 3.69, "W–W": 3.69, "Mo–Mo": 3.8}, "lowest_mixture_of_other_formulas": [{"formula": "WO3", "space_group": "Pbcn", "share_of_atoms": 0.917, "formation_energy_eV_per_atom": -2.313, "structure_is_from": "the Materials Project"}, {"formula": "MoO3", "space_group": "P2_1/c", "share_of_atoms": 0.083, "formation_energy_eV_per_atom": -2.069, "structure_is_from": "the Materials Project"}], "energy_above_that_mixture_meV_per_atom": 53}, "structure": {"cell": {"a": 3.796, "b": 7.382, "c": 25.565}, "sites": [["W", "1a", 0, 0, 0], ["W", "2r", 0, 0.5, 0.2501], ["W", "4u", 0, 0.2501, 0.3751], ["W", "4u", 0, 0.25, 0.125], ["Mo", "1c", 0, 0, 0.5], ["O", "1b", 0.5, 0, 0], ["O", "1d", 0.5, 0, 0.5], ["O", "2q", 0, 0, 0.1429], ["O", "2q", 0, 0, 0.3572], ["O", "2r", 0, 0.5, 0.1071], ["O", "2r", 0, 0.5, 0.3931], ["O", "2t", 0.5, 0.5, 0.2501], ["O", "4u", 0, 0.1779, 0.4464], ["O", "4u", 0, 0.1787, 0.0536], ["O", "4u", 0, 0.3214, 0.1965], ["O", "4u", 0, 0.3212, 0.3036], ["O", "4v", 0.5, 0.2501, 0.3752], ["O", "4v", 0.5, 0.25, 0.125]], "relaxed_in": "r²SCAN", "before_relaxation": {"source": "a calculated one from the Materials Project", "space_group": "Pmmm", "cell": {"a": 3.861, "b": 7.507, "c": 25.997}, "sites": [["W", "1a", 0, 0, 0], ["W", "2r", 0, 0.5, 0.249], ["W", "4u", 0, 0.2499, 0.3743], ["W", "4u", 0, 0.2506, 0.1241], ["Mo", "1c", 0, 0, 0.5], ["O", "1b", 0.5, 0, 0], ["O", "1d", 0.5, 0, 0.5], ["O", "2q", 0, 0, 0.1416], ["O", "2q", 0, 0, 0.3559], ["O", "2r", 0, 0.5, 0.1055], ["O", "2r", 0, 0.5, 0.3931], ["O", "2t", 0.5, 0.5, 0.2484], ["O", "4u", 0, 0.1771, 0.4458], ["O", "4u", 0, 0.1807, 0.0528], ["O", "4u", 0, 0.3208, 0.1957], ["O", "4u", 0, 0.3206, 0.3025], ["O", "4v", 0.5, 0.249, 0.3736], ["O", "4v", 0.5, 0.2513, 0.1243]]}}, "notes_on_the_results": {"notes": ["Through their 6 O, W1, W2 and W4 each share corners with 6 W (W–O–W 152 to 180°). Through its 6 O, W3 shares corners with 5 W (W–O–W 152 to 180°) and 1 Mo. Through its 6 O, Mo shares corners with 4 W and 2 Mo (Mo–O–Mo 180°).", "The MoO₃ in the mixture lies 28 meV per atom below a measured form, which is in space group Pnma (COD 9014987).", "No moments survive from a start with parallel spins.", "Whether the band gap is direct is left open, since the calculated cell is nearly 4 copies of a smaller one, whose bands it folds together.", "At its size, the gap in r²SCAN is typically 20 to 40% too narrow, by our tests, and can be under half the real one."]}, "run_times": {"relaxation_and_ground_state": ["The learned potential PET-MAD, first guess at the structure, which DFT may not use (48 atoms): 14 s on 4 vCPUs (Intel Xeon).", "Our DFT code, r²SCAN single point, 2 runs (48 atoms): 35 s (20 k-points) and 44 s (18 k-points, spin-polarised) on 4 vCPUs.", "Our DFT code, r²SCAN single point (48 atoms, 96 k-points): 3 s on one H100 GPU.", "Our DFT code, r²SCAN single point (48 atoms, 56 k-points): 23 s on 16 vCPUs (Intel Xeon).", "Our DFT code, r²SCAN relaxation (48 atoms, 28 k-points, 5 steps): 49 s on 16 vCPUs (Intel Xeon).", "Our DFT code, r²SCAN single point with band energies (48 atoms, 36 k-points, bands at 64 k-points): 28 s on 16 vCPUs (AMD EPYC).", "Our DFT code, r²SCAN single point with band energies (48 atoms, 36 k-points, bands at 60 k-points): 4 s on one H100 GPU.", "Our DFT code, r²SCAN single point with band energies (48 atoms, 36 k-points, bands at 13 k-points): 61 s on 4 vCPUs (Intel Xeon 6975P-C).", "Our DFT code, r²SCAN+SOC single point with band energies (48 atoms, 20 k-points, bands at 14 k-points): 4 s on one H100 GPU.", "Together these used 37 vCPU-minutes and 11 s of an H100."]}}